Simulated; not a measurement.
{"formula": "CrRhIr", "space_group": "I4mm", "property": "Bader charges", "method": {"name": "r²SCAN, with Bader's analysis of the density", "program": "our DFT code", "known_error": "In our tests on over 100 crystals, our DFT code's and VASP's mean charges of an element differed by 0.01 e in the median, and by about 0.3 e at most, in perchlorates, where our DFT code's match a calculation with all the electrons."}, "notes": ["A Bader charge is not an oxidation state: in a salt it's usually smaller, and in an alloy it also counts how the atoms share the space.", "Our own script averages the atoms' charges, and gives any maximum of the density on a bond between two like atoms of a non-metal or metalloid to those atoms.", "Electrons between the atoms, as in an electride, count as an atom's unless the density has a maximum there.", "The values leave out spin–orbit coupling.", "The remaining notes are on the crystal's structure and ground state.", "r²SCAN puts the magnetic metals Cr, Fe and Co too low in energy beside many of their compounds, so one that has been made can seem unstable, most of all where that element is among its competing phases.", "r²SCAN can give a metal moments that are too large, or that the real one lacks, and can choose the wrong order.", "r²SCAN's large moments on Cr made several metals' volumes over 5% too large in our tests."], "structure": {"cell": {"a": 2.684, "c": 11.367}, "sites": [["Cr", "2a", 0, 0, 0], ["Rh", "2a", 0, 0, 0.3353], ["Ir", "2a", 0, 0, 0.6632]], "relaxed_in": "r²SCAN", "starting_structure": "a calculated one from the Alexandria database"}, "values": {"mean_charges_e": {"Cr": 0.92, "Rh": -0.38, "Ir": -0.54}, "mean_basin_volumes_Å3": {"Cr": 9.8, "Rh": 14.9, "Ir": 16.3}}, "ground_state": {"method": "r²SCAN", "program": "our DFT code", "energy_above_hull_meV_per_atom": 57, "magnetic_order": "antiferromagnetic"}, "run_times": {"this_property": ["Our DFT code, r²SCAN single point with Bader charges (6 atoms, 972 k-points, spin-polarised): 66 s on 4 vCPUs (AMD EPYC)."]}}